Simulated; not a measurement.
{"series": "on α-cristobalite SiO₂(101) with 4.9 single silanols per nm²: first TaCl₅ binds at O–H and loses Cl as HCl; then H₂O replaces the grafted group's Cl with OH, releasing HCl (four times); and in this step TiL₄ binds at the grafted group's O–H and loses L as HL", "what_changes": "the ligand L", "about": "These values are gathered from the members' own records, and the series may have further members that aren't given here. A pair of members is compared in the methods that have both. The methods disagree on it if two put it in opposite orders, each by more than any stated margin, and it's otherwise too close to tell if one is within that margin. Signs are counted likewise. A percentage is null where the mean size is within the margin. Agreement between methods doesn't show that they're right.", "quantities": [{"quantity": "the barrier from the lowest earlier minimum on the surface to the saddle, in eV", "methods_and_checks": ["Plane-wave PAW DFT on slabs in VASP 6.6.1, with no zero-point terms. A learned potential proposed the structures, r²SCAN+rVV10 converged them, and any other method is a single point on those. This sort of step missed our check against measurements. Against 4 measured apparent activation energies, of silanes with silica's OH and of water with Al–CH₃, with zero-point terms added, r²SCAN+rVV10 was off by 0.27 eV on average (31% of their mean size), and too low in 2. On the same structures the error was 0.26 eV (30%) in HSE06-D3(BJ), 0.28 eV (33%) in rev-vdW-DF2, 0.48 eV (56%) in RPBE. Of 5 differences over 0.3 eV between those cases, r²SCAN+rVV10 had the right sign in 3, and was off by 0.45 eV (55%) on average. One reference was measured in supercritical CO₂, and one is our slope through two measured rates. No barrier of a metal precursor, or on a nitride, was checked. As a rough test of energies, one molecule's ligand exchanges in r²SCAN+rVV10 released this share of a whole cycle's measured heat, which includes the film's condensation: 72% for Al₂O₃. These checks, and any counts of repeated searches, are from calculations in our DFT code, another code. On our DFT code's structures for 81 cases, VASP's barriers and energies differed from that code's by a mean 0.016 eV in r²SCAN+rVV10 (1.4% of their mean size), by 0.009 eV or less in HSE06-D3(BJ) and RPBE (under 1%), and by 0.031 eV in rev-vdW-DF2 (3%). In the 38 quickest of 64 cases that were repeated whole, r²SCAN+rVV10's values differed by a median 0.013 eV (1%). But three of those searches ended with another path or site, and had values up to fourfold, or 1.5 eV, apart. RPBE has no dispersion term, so can put a state that dispersion binds, as it does a large adsorbed molecule, far too high. The methods' agreement is therefore also counted without it."], "members": [{"member": "Cl", "r²SCAN+rVV10": 0.91, "HSE06-D3(BJ)": 1.01, "rev-vdW-DF2": 0.81, "RPBE": 0.78}, {"member": "OMe (monomer)", "note": "Its own record lists a doubt. In such a lowest product the bridging O usually keeps an H, and the graft can gain a further bond to the surface, which the value includes.", "r²SCAN+rVV10": 0.46, "HSE06-D3(BJ)": 0.41, "rev-vdW-DF2": 0.44, "RPBE": 0.23}], "agreement": {"margin": 0.03, "all methods but RPBE": {"on_each_member's_sign": {"agree": 2, "disagree": 0}, "on_each_pair's_order": {"agree": 1, "disagree": 0}}, "all methods": {"on_each_member's_sign": {"agree": 2, "disagree": 0}, "on_each_pair's_order": {"agree": 1, "disagree": 0}}, "HSE06-D3(BJ) against r²SCAN+rVV10": {"on_each_member's_sign": {"agree": 2, "disagree": 0}, "on_each_pair's_order": {"agree": 1, "disagree": 0}, "mean_difference": 0.025, "mean_absolute_difference_as_percent_of_the_mean_size": 10.9, "mean_absolute_difference_in_changes_between_members_as_percent_of_their_mean_size": 33.3}, "rev-vdW-DF2 against r²SCAN+rVV10": {"on_each_member's_sign": {"agree": 2, "disagree": 0}, "on_each_pair's_order": {"agree": 1, "disagree": 0}, "mean_difference": -0.06, "mean_absolute_difference_as_percent_of_the_mean_size": 8.8, "mean_absolute_difference_in_changes_between_members_as_percent_of_their_mean_size": 17.8}, "RPBE against r²SCAN+rVV10": {"on_each_member's_sign": {"agree": 2, "disagree": 0}, "on_each_pair's_order": {"agree": 1, "disagree": 0}, "mean_difference": -0.18, "mean_absolute_difference_as_percent_of_the_mean_size": 26.3, "mean_absolute_difference_in_changes_between_members_as_percent_of_their_mean_size": 22.2}}}, {"quantity": "the largest rise on the whole way from the reactants to the products, any desorption included, in eV", "methods_and_checks": ["Plane-wave PAW DFT on slabs in VASP 6.6.1, with no zero-point terms. A learned potential proposed the structures, r²SCAN+rVV10 converged them, and any other method is a single point on those. This sort of step missed our check against measurements. Against 4 measured apparent activation energies, of silanes with silica's OH and of water with Al–CH₃, with zero-point terms added, r²SCAN+rVV10 was off by 0.27 eV on average (31% of their mean size), and too low in 2. On the same structures the error was 0.26 eV (30%) in HSE06-D3(BJ), 0.28 eV (33%) in rev-vdW-DF2, 0.48 eV (56%) in RPBE. Of 5 differences over 0.3 eV between those cases, r²SCAN+rVV10 had the right sign in 3, and was off by 0.45 eV (55%) on average. One reference was measured in supercritical CO₂, and one is our slope through two measured rates. No barrier of a metal precursor, or on a nitride, was checked. As a rough test of energies, one molecule's ligand exchanges in r²SCAN+rVV10 released this share of a whole cycle's measured heat, which includes the film's condensation: 72% for Al₂O₃. These checks, and any counts of repeated searches, are from calculations in our DFT code, another code. On our DFT code's structures for 81 cases, VASP's barriers and energies differed from that code's by a mean 0.016 eV in r²SCAN+rVV10 (1.4% of their mean size), by 0.009 eV or less in HSE06-D3(BJ) and RPBE (under 1%), and by 0.031 eV in rev-vdW-DF2 (3%). In the 38 quickest of 64 cases that were repeated whole, r²SCAN+rVV10's values differed by a median 0.013 eV (1%). But three of those searches ended with another path or site, and had values up to fourfold, or 1.5 eV, apart. RPBE has no dispersion term, so can put a state that dispersion binds, as it does a large adsorbed molecule, far too high. The methods' agreement is therefore also counted without it."], "members": [{"member": "Cl", "r²SCAN+rVV10": 0.91, "HSE06-D3(BJ)": 1.01, "rev-vdW-DF2": 0.81, "RPBE": 0.78}, {"member": "OMe (monomer)", "note": "Its own record lists a doubt. In such a lowest product the bridging O usually keeps an H, and the graft can gain a further bond to the surface, which the value includes.", "r²SCAN+rVV10": 0.99, "HSE06-D3(BJ)": 0.86, "rev-vdW-DF2": 0.91, "RPBE": 0.3}], "agreement": {"margin": 0.03, "all methods but RPBE": {"on_each_member's_sign": {"agree": 2, "disagree": 0}, "on_each_pair's_order": {"agree": 0, "disagree": 1}}, "all methods": {"on_each_member's_sign": {"agree": 2, "disagree": 0}, "on_each_pair's_order": {"agree": 0, "disagree": 1}}, "HSE06-D3(BJ) against r²SCAN+rVV10": {"on_each_member's_sign": {"agree": 2, "disagree": 0}, "on_each_pair's_order": {"agree": 0, "disagree": 1}, "mean_difference": -0.015, "mean_absolute_difference_as_percent_of_the_mean_size": 12.1, "mean_absolute_difference_in_changes_between_members_as_percent_of_their_mean_size": 287.5}, "rev-vdW-DF2 against r²SCAN+rVV10": {"on_each_member's_sign": {"agree": 2, "disagree": 0}, "on_each_pair's_order": {"agree": 1, "disagree": 0}, "mean_difference": -0.09, "mean_absolute_difference_as_percent_of_the_mean_size": 9.5, "mean_absolute_difference_in_changes_between_members_as_percent_of_their_mean_size": 25.0}, "RPBE against r²SCAN+rVV10": {"on_each_member's_sign": {"agree": 2, "disagree": 0}, "on_each_pair's_order": {"agree": 0, "disagree": 1}, "mean_difference": -0.41, "mean_absolute_difference_as_percent_of_the_mean_size": 43.2, "mean_absolute_difference_in_changes_between_members_as_percent_of_their_mean_size": 700.0}}}, {"quantity": "the saddle's energy from the gas, in eV", "methods_and_checks": ["Plane-wave PAW DFT on slabs in VASP 6.6.1, with no zero-point terms. A learned potential proposed the structures, r²SCAN+rVV10 converged them, and any other method is a single point on those. This sort of step missed our check against measurements. Against 4 measured apparent activation energies, of silanes with silica's OH and of water with Al–CH₃, with zero-point terms added, r²SCAN+rVV10 was off by 0.27 eV on average (31% of their mean size), and too low in 2. On the same structures the error was 0.26 eV (30%) in HSE06-D3(BJ), 0.28 eV (33%) in rev-vdW-DF2, 0.48 eV (56%) in RPBE. Of 5 differences over 0.3 eV between those cases, r²SCAN+rVV10 had the right sign in 3, and was off by 0.45 eV (55%) on average. One reference was measured in supercritical CO₂, and one is our slope through two measured rates. No barrier of a metal precursor, or on a nitride, was checked. As a rough test of energies, one molecule's ligand exchanges in r²SCAN+rVV10 released this share of a whole cycle's measured heat, which includes the film's condensation: 72% for Al₂O₃. These checks, and any counts of repeated searches, are from calculations in our DFT code, another code. On our DFT code's structures for 81 cases, VASP's barriers and energies differed from that code's by a mean 0.016 eV in r²SCAN+rVV10 (1.4% of their mean size), by 0.009 eV or less in HSE06-D3(BJ) and RPBE (under 1%), and by 0.031 eV in rev-vdW-DF2 (3%). In the 38 quickest of 64 cases that were repeated whole, r²SCAN+rVV10's values differed by a median 0.013 eV (1%). But three of those searches ended with another path or site, and had values up to fourfold, or 1.5 eV, apart. RPBE has no dispersion term, so can put a state that dispersion binds, as it does a large adsorbed molecule, far too high. The methods' agreement is therefore also counted without it."], "members": [{"member": "Cl", "r²SCAN+rVV10": -0.53, "HSE06-D3(BJ)": -0.49, "rev-vdW-DF2": -0.35, "RPBE": 0.67}, {"member": "OMe (monomer)", "note": "Its own record lists a doubt. In such a lowest product the bridging O usually keeps an H, and the graft can gain a further bond to the surface, which the value includes.", "r²SCAN+rVV10": -1.25, "HSE06-D3(BJ)": -1.16, "rev-vdW-DF2": -1.07, "RPBE": 0.3}], "agreement": {"margin": 0.03, "all methods but RPBE": {"on_each_member's_sign": {"agree": 2, "disagree": 0}, "on_each_pair's_order": {"agree": 1, "disagree": 0}}, "all methods": {"on_each_member's_sign": {"agree": 0, "disagree": 2}, "on_each_pair's_order": {"agree": 1, "disagree": 0}}, "HSE06-D3(BJ) against r²SCAN+rVV10": {"on_each_member's_sign": {"agree": 2, "disagree": 0}, "on_each_pair's_order": {"agree": 1, "disagree": 0}, "mean_difference": 0.065, "mean_absolute_difference_as_percent_of_the_mean_size": 7.3, "mean_absolute_difference_in_changes_between_members_as_percent_of_their_mean_size": 6.9}, "rev-vdW-DF2 against r²SCAN+rVV10": {"on_each_member's_sign": {"agree": 2, "disagree": 0}, "on_each_pair's_order": {"agree": 1, "disagree": 0}, "mean_difference": 0.18, "mean_absolute_difference_as_percent_of_the_mean_size": 20.2, "mean_absolute_difference_in_changes_between_members_as_percent_of_their_mean_size": 0.0}, "RPBE against r²SCAN+rVV10": {"on_each_member's_sign": {"agree": 0, "disagree": 2}, "on_each_pair's_order": {"agree": 1, "disagree": 0}, "mean_difference": 1.38, "mean_absolute_difference_as_percent_of_the_mean_size": 154.5, "mean_absolute_difference_in_changes_between_members_as_percent_of_their_mean_size": 48.6}}}, {"quantity": "the adsorption energy, in eV", "methods_and_checks": ["Plane-wave PAW DFT on slabs in VASP 6.6.1, with no zero-point terms. A learned potential proposed the structures, r²SCAN+rVV10 converged them, and any other method is a single point on those. This sort of step missed our check against measurements. Against 4 measured apparent activation energies, of silanes with silica's OH and of water with Al–CH₃, with zero-point terms added, r²SCAN+rVV10 was off by 0.27 eV on average (31% of their mean size), and too low in 2. On the same structures the error was 0.26 eV (30%) in HSE06-D3(BJ), 0.28 eV (33%) in rev-vdW-DF2, 0.48 eV (56%) in RPBE. Of 5 differences over 0.3 eV between those cases, r²SCAN+rVV10 had the right sign in 3, and was off by 0.45 eV (55%) on average. One reference was measured in supercritical CO₂, and one is our slope through two measured rates. No barrier of a metal precursor, or on a nitride, was checked. As a rough test of energies, one molecule's ligand exchanges in r²SCAN+rVV10 released this share of a whole cycle's measured heat, which includes the film's condensation: 72% for Al₂O₃. These checks, and any counts of repeated searches, are from calculations in our DFT code, another code. On our DFT code's structures for 81 cases, VASP's barriers and energies differed from that code's by a mean 0.016 eV in r²SCAN+rVV10 (1.4% of their mean size), by 0.009 eV or less in HSE06-D3(BJ) and RPBE (under 1%), and by 0.031 eV in rev-vdW-DF2 (3%). In the 38 quickest of 64 cases that were repeated whole, r²SCAN+rVV10's values differed by a median 0.013 eV (1%). But three of those searches ended with another path or site, and had values up to fourfold, or 1.5 eV, apart. RPBE has no dispersion term, so can put a state that dispersion binds, as it does a large adsorbed molecule, far too high. The methods' agreement is therefore also counted without it."], "members": [{"member": "Cl", "r²SCAN+rVV10": -1.44, "HSE06-D3(BJ)": -1.51, "rev-vdW-DF2": -1.17, "RPBE": -0.11}, {"member": "OMe (monomer)", "note": "Its own record lists a doubt. In such a lowest product the bridging O usually keeps an H, and the graft can gain a further bond to the surface, which the value includes.", "r²SCAN+rVV10": -1.71, "HSE06-D3(BJ)": -1.58, "rev-vdW-DF2": -1.51, "RPBE": 0.07}], "agreement": {"margin": 0.03, "all methods but RPBE": {"on_each_member's_sign": {"agree": 2, "disagree": 0}, "on_each_pair's_order": {"agree": 1, "disagree": 0}}, "all methods": {"on_each_member's_sign": {"agree": 1, "disagree": 1}, "on_each_pair's_order": {"agree": 0, "disagree": 1}}, "HSE06-D3(BJ) against r²SCAN+rVV10": {"on_each_member's_sign": {"agree": 2, "disagree": 0}, "on_each_pair's_order": {"agree": 1, "disagree": 0}, "mean_difference": 0.03, "mean_absolute_difference_as_percent_of_the_mean_size": 6.3, "mean_absolute_difference_in_changes_between_members_as_percent_of_their_mean_size": 74.1}, "rev-vdW-DF2 against r²SCAN+rVV10": {"on_each_member's_sign": {"agree": 2, "disagree": 0}, "on_each_pair's_order": {"agree": 1, "disagree": 0}, "mean_difference": 0.235, "mean_absolute_difference_as_percent_of_the_mean_size": 14.9, "mean_absolute_difference_in_changes_between_members_as_percent_of_their_mean_size": 25.9}, "RPBE against r²SCAN+rVV10": {"on_each_member's_sign": {"agree": 1, "disagree": 1}, "on_each_pair's_order": {"agree": 0, "disagree": 1}, "mean_difference": 1.55, "mean_absolute_difference_as_percent_of_the_mean_size": 98.7, "mean_absolute_difference_in_changes_between_members_as_percent_of_their_mean_size": 166.7}}}, {"quantity": "the reaction energy, in eV", "methods_and_checks": ["Plane-wave PAW DFT on slabs in VASP 6.6.1, with no zero-point terms. A learned potential proposed the structures, r²SCAN+rVV10 converged them, and any other method is a single point on those. This sort of step missed our check against measurements. Against 4 measured apparent activation energies, of silanes with silica's OH and of water with Al–CH₃, with zero-point terms added, r²SCAN+rVV10 was off by 0.27 eV on average (31% of their mean size), and too low in 2. On the same structures the error was 0.26 eV (30%) in HSE06-D3(BJ), 0.28 eV (33%) in rev-vdW-DF2, 0.48 eV (56%) in RPBE. Of 5 differences over 0.3 eV between those cases, r²SCAN+rVV10 had the right sign in 3, and was off by 0.45 eV (55%) on average. One reference was measured in supercritical CO₂, and one is our slope through two measured rates. No barrier of a metal precursor, or on a nitride, was checked. As a rough test of energies, one molecule's ligand exchanges in r²SCAN+rVV10 released this share of a whole cycle's measured heat, which includes the film's condensation: 72% for Al₂O₃. These checks, and any counts of repeated searches, are from calculations in our DFT code, another code. On our DFT code's structures for 81 cases, VASP's barriers and energies differed from that code's by a mean 0.016 eV in r²SCAN+rVV10 (1.4% of their mean size), by 0.009 eV or less in HSE06-D3(BJ) and RPBE (under 1%), and by 0.031 eV in rev-vdW-DF2 (3%). In the 38 quickest of 64 cases that were repeated whole, r²SCAN+rVV10's values differed by a median 0.013 eV (1%). But three of those searches ended with another path or site, and had values up to fourfold, or 1.5 eV, apart. RPBE has no dispersion term, so can put a state that dispersion binds, as it does a large adsorbed molecule, far too high. The methods' agreement is therefore also counted without it."], "members": [{"member": "Cl", "r²SCAN+rVV10": -0.72, "HSE06-D3(BJ)": -0.83, "rev-vdW-DF2": -0.59, "RPBE": 0.07}, {"member": "OMe (monomer)", "note": "Its own record lists a doubt. In such a lowest product the bridging O usually keeps an H, and the graft can gain a further bond to the surface, which the value includes.", "r²SCAN+rVV10": -1.06, "HSE06-D3(BJ)": -1.07, "rev-vdW-DF2": -0.9, "RPBE": 0.06}], "agreement": {"margin": 0.03, "all methods but RPBE": {"on_each_member's_sign": {"agree": 2, "disagree": 0}, "on_each_pair's_order": {"agree": 1, "disagree": 0}}, "all methods": {"on_each_member's_sign": {"agree": 0, "disagree": 2}, "on_each_pair's_order": {"agree": 0, "disagree": 0, "too_close_to_tell": 1}}, "HSE06-D3(BJ) against r²SCAN+rVV10": {"on_each_member's_sign": {"agree": 2, "disagree": 0}, "on_each_pair's_order": {"agree": 1, "disagree": 0}, "mean_difference": -0.06, "mean_absolute_difference_as_percent_of_the_mean_size": 6.7, "mean_absolute_difference_in_changes_between_members_as_percent_of_their_mean_size": 29.4}, "rev-vdW-DF2 against r²SCAN+rVV10": {"on_each_member's_sign": {"agree": 2, "disagree": 0}, "on_each_pair's_order": {"agree": 1, "disagree": 0}, "mean_difference": 0.145, "mean_absolute_difference_as_percent_of_the_mean_size": 16.3, "mean_absolute_difference_in_changes_between_members_as_percent_of_their_mean_size": 8.8}, "RPBE against r²SCAN+rVV10": {"on_each_member's_sign": {"agree": 0, "disagree": 2}, "on_each_pair's_order": {"agree": 0, "disagree": 0, "too_close_to_tell": 1}, "mean_difference": 0.955, "mean_absolute_difference_as_percent_of_the_mean_size": 107.3, "mean_absolute_difference_in_changes_between_members_as_percent_of_their_mean_size": 97.1}}}]}